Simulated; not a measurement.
{"formula": "RbK2CrCl6", "space_group": "P2_1/c", "property": "a calculation that gave no result", "of": {"calculation": "magnetocrystalline anisotropy", "settings": {"functional": "r2SCAN", "self-consistent": false}}, "method": {"name": "magnetocrystalline anisotropy, for the crystal as relaxed in r²SCAN+U+rVV10 (U = 1 eV on Cr)", "program": "dft"}, "notes": ["The remaining notes are on the crystal's structure and ground state.", "In our tests on five chlorides and bromides, the gap in r²SCAN with a U was up to 1.5 eV too narrow.", "r²SCAN+U+rVV10 can choose the wrong magnetic order, or give one to a crystal that really has none."], "caution": "The crystal's structure or ground state is in some doubt; see the notes after the results.", "structure": {"cell": {"a": 7.103, "b": 7.744, "c": 12.64, "beta": 125.96}, "sites": [["Rb", "2a", 0, 0, 0], ["K", "4e", 0.2793, 0.0802, 0.7471], ["Cr", "2d", 0.5, 0, 0.5], ["Cl", "4e", 0.1614, 0.0554, 0.2884], ["Cl", "4e", 0.2756, 0.6578, 0.0492], ["Cl", "4e", 0.4331, 0.2409, 0.0751]], "relaxed_in": "r²SCAN+U+rVV10 (U = 1 eV on Cr)", "starting_structure": "a calculated one from the Alexandria database"}, "ground_state": {"method": "r²SCAN+U+rVV10", "program": "dft", "energy_above_hull_meV_per_atom": 36, "magnetic_order": "ferromagnetic", "kind_of_order_is_decided_in_this_method": false}, "notes_on_the_results": {"notes": ["The anisotropy is not settled, since second variation comes out unstable, and self-consistent runs alone aren't made for an order of so low a symmetry. The finest k-mesh has 24 points, with a smearing of 0.05 eV. An unstable response may be the method's fault, or the calculated collinear order may be no minimum.", "The remaining notes are on the crystal's structure and ground state.", "The magnetic order is undecided, since the lowest states are too close to rank with confidence. The spins lie 7.1 Å or more apart and hardly couple, so they would be paramagnetic at all but the lowest temperatures."]}, "run_times": {"this_calculation": ["r²SCAN single point with force-theorem magnetic anisotropy, stopped by an error, 3 runs (20 atoms, 24 k-points, spin-polarised): 92 s to 1.8 min each on 16 vCPUs (Intel Xeon), summing to 5.1 min.", "r²SCAN single point (20 atoms, 24 k-points, spin-polarised): 45 s on 16 vCPUs (Intel Xeon).", "pymatgen, Ewald sums of magnetic dipoles: 1 s on 4 vCPUs (Intel Xeon).", "Together these used 93 vCPU-minutes."]}}